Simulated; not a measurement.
{"step": "Mo((CH3)3CN)2(CH3NCH2)(N(CH3)2)* → Mo((CH3)3CN)2(N(CH3)2)* + CH3NCH2*", "face": "hexagonal MoSi₂(10-11)", "about": "Part of a network of reactions for the thermal atomic layer deposition of MoSi2 on itself. The slab was cut from the crystal at rev-vdW-DF2's lattice (a = 4.612, c = 6.600 Å), and is 6.8 Å thick, with its lowest 45% of atoms held and Si outermost. In rev-vdW-DF2 it had the lowest surface energy, by only 0.7%, of 24 endings of 6 low-index faces that aren't polar, each in its smallest cell, at chemical potentials midway between those of the film's equilibria with its two neighbouring solids. In rev-vdW-DF2's tests of this slab with Cl, CO and an adatom, a finer k-mesh than the energies' moved an energy of adsorption by up to 0.02 eV (1.5%), a wider cell (where the site was the same) by 0.02 eV (1.3%), and more held layers by 0.03 eV (2.0%), where the percentages are of those energies' mean size. The solid MoSi2 of a cycle's reactions is the usual form, against which this one's static energy is +0.028 eV an atom in rev-vdW-DF2. The film is taken to be this form of the crystal, though it may grow in another, or be amorphous.", "method": "Plane-wave PAW DFT in our DFT code. rev-vdW-DF2 made the structures and vibrations, from starts that learned potentials proposed, and r²SCAN+rVV10, optB88-vdW and RPBE are single points on those structures. optB88-vdW is close kin to rev-vdW-DF2, so their agreement shows little, and RPBE has no dispersion, so it binds large fragments too weakly. A star marks what is adsorbed. Each fragment is alone in its cell on a clean face, where a film that grows is crowded and rough. Energies are electronic, with no zero-point energy unless they say so. The slab is Mo30Si70, with its lowest 45 atoms held, in a cell of 1.78 nm² by 25 Å, with a dipole correction. Its k-mesh is 2×2 shifted for structures and 2×2 shifted for energies, which are extrapolated from a Gaussian smearing of 0.2 eV. Each energy had a search for lower electronic states. rev-vdW-DF2's also tested for a magnet, and the other methods have spin only where it found one. Wavenumbers are with the slab held still, so by the reduced mass the stretch of a bond to one of its atoms is too low, by up to about half where that atom is much the lighter. Reactants and products are each at their lowest found, and apart, from runs that aren't among those timed here. Atoms count as bonded within 1.22 times the sum of their covalent radii plus 0.1 Å, and hollows of different stacking aren't told apart.", "search": "The learned potential PET-MAD began 18 scans and 40 guesses with the bonds half made, and refined the lowest, which it also tried at 24 other places. Another learned potential climbed from 32 copies of the lowest tops. DFT tried 2 of the lowest paths, and a lower one may exist. Moves between sites and conformers are taken to be faster than the step. One calculator jumped between all these structures, which is the likely cause of any warning on its trajectory's energy.", "known_errors": ["Against 15 barriers of small molecules on Ru, Rh, Ir and NiAl, derived from measurements (three are those of functionals that match molecular beams, one of them RPBE), the mean absolute error was 0.41 eV (46% of the mean size) in rev-vdW-DF2, 0.50 (55%) in r²SCAN+rVV10, 0.35 (39%) in optB88-vdW and 0.16 (18%) in RPBE. On average rev-vdW-DF2 put the 7 from the gas 0.56 eV (77%) too low, the 5 splittings on the surface 0.29 eV (31%) too low and the 3 recombinations 0.28 eV (22%) too high. In rev-vdW-DF2, 29 differences between them of over 0.2 eV (0.87 on average) were 58% off, and 86% had the right sign. So rev-vdW-DF2 missed our pass mark (0.2 eV and 25%, with differences under 50% off and 85% right in sign). RPBE met it. Trends between faces are barely tested. No measured case had a halogen, a precursor or a large ligand, or was on Mo or a silicide.", "In all 26 whole reactions that were checked against tabulated enthalpies (of metal halides, carbonyls and RuO₄), all four methods put the way from the gaseous precursor to the film too far uphill, by a mean 1.6 to 1.9 eV a molecule (47% to 57% of the mean size). Their spread doesn't show this error, and how it's shared among the steps is unknown.", "A random 162 steps were searched again on PET-MAD alone, about three times as hard and from another seed. In rev-vdW-DF2 its top was over 0.1 eV lower (about 14% of a typical barrier) in 24, and that much higher in 11. Only 10 of the lower ones were converged saddles that lead to the products, and those were at most 0.5 eV lower.", "As a test of the program alone, VASP made r²SCAN+rVV10 single points on the same structures for 1099 steps of smaller fragments without spin. Its barriers differed from our DFT code's by a mean 0.004 eV (0.6% of their mean size), and by at most 0.03."], "outcome": "On the lowest proposed path DFT couldn't converge this step's saddle, so the barrier is only an estimate, which may be too high or too low. The top is no stationary point: DFT relaxed it with its reacting coordinates held where PET-MAD's path was highest, and with springs on any other bond within the adsorbate that was about to part. ", "reaction_energy_eV": {"rev-vdW-DF2": -1.21, "r²SCAN+rVV10": -1.44, "optB88-vdW": -1.21, "RPBE": -1.45, "range": "0.24 eV, 18% of their mean size (0.23 eV without RPBE)", "signs": "agree"}, "in_rev-vdW-DF2": {"apart": {"Mo((CH3)3CN)2(CH3NCH2)(N(CH3)2)*": "Mo to 1 Mo and 3 Si; C to 1 Si; N to 1 Si; N to 2 Si", "Mo((CH3)3CN)2(N(CH3)2)*": "Mo to 1 Mo and 4 Si; N to 1 Si (×2)", "CH3NCH2*": "C to 1 Si; N to 1 Mo and 1 Si"}, "at_the_top": {"bonds_to_the_slab_Å": {"Mo1–Si(s)": [2.63, 2.99, 3.1], "Mo1–Mo(s)": [2.77], "C2–Si(s)": [1.95], "N5–Si(s)": [1.77], "N23–Si(s)": [1.86, 1.94]}, "own_bonds_Å": {"C2–N5": 1.46, "N5–C6": 1.46, "C10–C14": 1.53, "C14–C15": 1.53, "C14–C19": 1.53, "Mo1–N23": 2.19, "C14–N23": 1.55, "C24–C28": 1.54, "C28–C29": 1.54, "C28–C33": 1.54, "Mo1–N37": 1.74, "C28–N37": 1.45, "Mo1–N42": 2.02, "C38–N42": 1.46, "N42–C43": 1.45}, "bader_charge_e": -2.0, "bader_charges_e": {"Mo1": 1.5, "C2": -0.31, "N5": -1.38, "C6": 0.33, "C10": 0.02, "C14": 0.29, "C15": 0.0, "C19": 0.01, "N23": -1.65, "C24": 0.02, "C28": 0.37, "C29": 0.03, "C33": 0.02, "N37": -1.0, "C38": 0.33, "N42": -1.03, "C43": 0.32}, "work_function_eV": {"clean": 5.08, "with_it": 3.68}, "d_band_centre_of_the_bonded_atoms_when_clean_eV": -0.1, "largest_move_of_a_slab_atom_Å": 0.37, "wavenumbers_cm-1": "22i 39 60 62 75 88 98 105 109 119 136 151 167 174 182 191 205 206 223 226 230 240 246 248 260 268 274 277 295 303 310 310 318 348 350 357 372 384 399 459 489 498 501 516 521 553 558 609 678 734 785 817 891 898 899 907 921 927 929 929 1002 1005 1011 1012 1013 1046 1076 1089 1095 1118 1121 1124 1138 1142 1177 1180 1189 1204 1205 1213 1216 1336 1339 1341 1344 1369 1373 1374 1383 1389 1400 1405 1409 1413 1415 1416 1417 1423 1426 1426 1431 1432 1437 1438 1444 1446 1451 1456 1463 2858 2879 2891 2899 2901 2914 2928 2929 2937 2938 2946 2957 2960 2986 2991 2998 3002 3011 3011 3014 3016 3019 3021 3023 3025 3027 3029 3057 3070"}}, "notes": ["Whatever has over nine atoms other than H is in a wider cell than the rest. Each energy is taken against its own cell's clean slab.", "Another path has a saddle in rev-vdW-DF2, at +0.69 eV from this top."], "run_times": ["a search for a fragment's poses with the learned potential PET-MAD (146 atoms): 2,823 s on 16 vCPUs (Intel Xeon).", "a search for a step's saddles with the learned potential PET-MAD (146 atoms): 2,704 s on 16 vCPUs (AMD EPYC).", "rev-vdW-DF2 search for a saddle and its ends in our DFT code, with the learned potential PET-MAD choosing the steps (146 atoms): 4,584 s on 16 vCPUs (AMD EPYC).", "rev-vdW-DF2 relaxation of a slab in our DFT code (100 atoms): 159 s on 16 vCPUs (Intel Xeon).", "rev-vdW-DF2 single point on a slab in our DFT code, with a search for lower electronic states, 3 runs (100 to 146 atoms): 22 to 470 s each on 16 vCPUs (AMD EPYC).", "r²SCAN+rVV10 single point on a slab in our DFT code, with a search for lower electronic states, 2 runs (100 to 146 atoms): 117 to 235 s each on 16 vCPUs (AMD EPYC, Intel Xeon).", "optB88-vdW single point on a slab in our DFT code, with a search for lower electronic states, 2 runs (100 to 146 atoms): 34 to 146 s each on 16 vCPUs (AMD EPYC, Intel Xeon).", "RPBE single point on a slab in our DFT code, with a search for lower electronic states, 2 runs (100 to 146 atoms): 27 to 72 s each on 16 vCPUs (AMD EPYC, Intel Xeon).", "searches for saddles and their ends with a learned potential, and not DFT (146 atoms): 34 s on one shared H100.", "rev-vdW-DF2 force constants of an adsorbate by finite differences in our DFT code, 8 runs (146 atoms): 693 to 1,582 s each on 16 vCPUs (AMD EPYC, Intel Xeon)."]}